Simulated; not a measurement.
{"formula": "Ba2Ag3AuZn4", "space_group": "P-4m2", "property": "orbital make-up of the electronic states", "method": {"name": "r²SCAN, with Löwdin's projections of the states", "program": "our DFT code", "known_error": "In our tests on 61 crystals, our DFT code and VASP agreed within 0.05 eV on a centre and 1 point on a share nine times in ten, but another choice of orbitals often changes a share by 10 to 60% of itself, and typically moves a centre by 0.1 eV, or by 0.3 for an early metal's d and 0.7 for a metal's p."}, "notes": ["Our DFT code projects the states on free atoms' orbitals, made orthogonal by Löwdin's method, and our own script averages over energy, so counts and shares are approximate.", "A shell's centre is the mean energy of the middle 80% of its filled states, over all its element's atoms, and its marks are the means around their 10% and 90% points. Its count includes its share of the bonds, so a formally empty shell has one too.", "In our tests against measurement (in arXiv:1505.05245 and arXiv:2007.11150), r²SCAN put the d states of Zn and Cd 1.6 to 3.2 eV too high.", "Energies are from the Fermi level, and states are counted down to −12 eV, or −17 for Ba 5p and Zn 3d. A shell may have gaps between its marks, so its centre is a mean and needn't be a level. Weight in a distant band can pull a mark far out, and the centre too.", "Densities of states are of both spins, and are converged to about 5%, except beside narrow peaks and in dips. Those at the Fermi level are averaged over about 0.1 eV, so beside a steep edge they take in its tail.", "The empty d shell of Ba is projected on for the shares, and not for the counts.", "The d shell of Ba is wide enough to take in part of the neighbours' states, so its weight at the Fermi level can be too high.", "These states are calculated without spin–orbit coupling, which would split Au 5d and Ba 5p."], "caution": "Some of these results are doubtful; see the notes after them.", "structure": {"cell": {"a": 4.789, "c": 10.069}, "sites": [["Ba", "2g", 0, 0.5, 0.2464], ["Ag", "1a", 0, 0, 0], ["Ag", "2g", 0, 0.5, 0.6185], ["Au", "1b", 0.5, 0.5, 0], ["Zn", "1c", 0.5, 0.5, 0.5], ["Zn", "1d", 0, 0, 0.5], ["Zn", "2g", 0, 0.5, 0.8846]], "relaxed_in": "r²SCAN", "starting_structure": "a calculated one from the Alexandria database"}, "values": {"filled_shells": {"Ba 5p": {"electrons_per_atom": 6.0, "centre_eV": -13.86, "lower_mark_eV": -13.9, "upper_mark_eV": -13.7}, "Ag 4d": {"electrons_per_atom": 9.9, "centre_eV": -5.11, "lower_mark_eV": -6.1, "upper_mark_eV": -4.5}, "Au 5d": {"electrons_per_atom": 9.8, "centre_eV": -4.65, "lower_mark_eV": -5.9, "upper_mark_eV": -3.9}, "Zn 3d": {"electrons_per_atom": 10.0, "centre_eV": -7.51, "lower_mark_eV": -7.7, "upper_mark_eV": -7.1}}, "states_at_the_fermi_level_per_eV_per_atom": 0.42, "mean_states_per_eV_per_atom_in_ranges_from_the_fermi_level": {"−1.5 to 0 eV": 0.32, "−0.3 to 0 eV": 0.47, "0 to 0.3 eV": 0.41, "0 to 1.5 eV": 0.52}, "shares_at_the_fermi_level_percent": {"Ba 5d": 32, "Ag 4d": 2, "Au 5d": 1, "the rest": 64}, "states_at_the_fermi_level_per_eV_per_atom_of_its_element": {"Ba 5d": 0.67, "Ag 4d": 0.029, "Au 5d": 0.054, "Zn 3d": 0.004}}, "ground_state": {"method": "r²SCAN", "program": "our DFT code", "energy_above_hull_meV_per_atom": 55, "magnetic_order": "none"}, "repeats": [{"of": "the analysis of the shells", "report": ["Our own script projected VASP's r²SCAN states of our DFT code's structure on free atoms' orbitals, made orthogonal by Löwdin's method, so counts and shares are approximate.", "Filled states per atom, of the shells that this analysis covers, with their centre, and in brackets their mean energies around the 10% and the 90% mark: Ba 5p, 6.0 electrons at −13.86 eV (−13.93 to −13.74); Ag 4d, 9.9 electrons at −5.10 eV (−6.06 to −4.47); Au 5d, 9.8 electrons at −4.67 eV (−5.96 to −3.92); Zn 3d, 10.0 electrons at −7.51 eV (−7.66 to −7.09).", "Energies are from the Fermi level, and states are counted down to −12 eV, or −17 for Ba 5p and Zn 3d. A shell may have gaps between its marks, and a little weight in a distant band can pull either one far out."]}, {"of": "the analysis of the Fermi level", "report": ["Our own script projected VASP's r²SCAN states of our DFT code's structure on free atoms' orbitals, made orthogonal by Löwdin's method, so counts and shares are approximate.", "States at the Fermi level, per eV and per atom of each element: Ba 5d 0.648, Ag 4d 0.029, Au 5d 0.050 and Zn 3d 0.003. So the states there are 32% Ba 5d, 2% Ag 4d, 1% Au 5d and 64% in other orbitals. The d shell of Ba is wide enough to take in part of its neighbours' states, so its share can be too high.", "All the states, of both spins, per eV and atom: 0.402 at the Fermi level. Below it they average 0.476 over 0.3 eV and 0.325 over 1.5 eV, and above it 0.410 and 0.524.", "Within 1.5 eV of the Fermi level, and averaged over about 0.1 eV, that density is highest (0.68) at +0.50 eV. It is lowest (0.24) at −1.05 eV."]}], "notes_on_the_results": {"notes": ["Within 1.5 eV of the Fermi level the density of states, per eV and atom and averaged over about 0.1 eV, is highest (0.68) at +0.50 eV. Within 1.5 eV of the Fermi level it is lowest (0.24) at −1.05 eV.", "The rest of the states lies in shells that aren't named, such as most elements' outer s, or in no orbital, as between the atoms. At the Fermi level it is so large that the named shells are a poor description. Most metals' empty p shells aren't projected on, so their neighbours' counts and shares take in part of that weight."]}, "run_times": {"this_property": ["Our DFT code, r²SCAN single point with density of states, 2 runs (10 atoms, 256 k-points, 1,372-point k-mesh for the density of states): 37 to 42 s each on 16 vCPUs (AMD EPYC).", "Of these, the runs added for the analysis of the shells (methods run: r²SCAN) used 9.9 vCPU-minutes.", "Of these, the runs added for the analysis of the Fermi level (methods run: r²SCAN) used 11 vCPU-minutes.", "A calculation may also rest on runs that weren't added for it."]}}